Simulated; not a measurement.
{"formula": "Rb3ErSc2S6", "space_group": "C2/m", "property": "electric field gradients and quadrupole couplings", "method": {"name": "r²SCAN+rVV10", "program": "our DFT code", "known_error": "In our tests on 74 crystals, 83 quadrupole couplings of various elements lay typically 10% from the measured ones, and within 25% four times in five, though small ones can be far off."}, "notes": ["The gradients are for atoms at rest. Vzz is the tensor's principal value of largest size. A coupling is the size of eQVzz/h, for the isotope's tabulated quadrupole moment Q (Stone, IAEA, INDC(NDS)-0833, 2021). A site's number counts its element's sites in the structure's order.", "Any hyperfine field from the 4f moments of Er is left out.", "The remaining notes are on the crystal's structure and ground state.", "Er is calculated as trivalent, with its 4f electrons held in the core, so their moment and levels are left out. Its PAW file is pslibrary's, regenerated with an added f projector that was set by agreement with VASP.", "The gap in r²SCAN+rVV10 is usually too narrow, but the 4f levels that are left out, above all Pr's and Tb's, can really lie inside a wide gap, and make the real one narrower still."], "values": {"sites": {"Rb1": {"Vzz_1e21_V_per_m2": -8.77, "asymmetry": 0.02, "isotope": "87Rb", "quadrupole_coupling_size_MHz": 28.3, "highest_NQR_line_MHz": 14.1}, "Rb2": {"Vzz_1e21_V_per_m2": -8.68, "asymmetry": 0.0, "isotope": "87Rb", "quadrupole_coupling_size_MHz": 28.0, "highest_NQR_line_MHz": 14.0}, "Er": {"Vzz_1e21_V_per_m2": null}, "Sc": {"Vzz_1e21_V_per_m2": 0.54, "asymmetry": 0.09, "Vzz_axis": "at 55° to its shortest bond (to S)", "isotope": "45Sc", "quadrupole_coupling_size_MHz": 2.85, "highest_NQR_line_MHz": 0.611}, "S1": {"Vzz_1e21_V_per_m2": -1.23, "asymmetry": 0.44, "isotope": "33S", "quadrupole_coupling_size_MHz": 2.06, "highest_NQR_line_MHz": 1.06}, "S2": {"Vzz_1e21_V_per_m2": -1.22, "asymmetry": 0.38, "isotope": "33S", "quadrupole_coupling_size_MHz": 2.05, "highest_NQR_line_MHz": 1.05}}}, "structure": {"cell": {"a": 6.733, "b": 11.661, "c": 7.897, "beta": 106.53}, "sites": [["Rb", "2a", 0, 0, 0], ["Rb", "4g", 0, 0.3355, 0], ["Er", "2d", 0, 0.5, 0.5], ["Sc", "4h", 0, 0.1668, 0.5], ["S", "4i", 0.2189, 0, 0.6864], ["S", "8j", 0.234, 0.3284, 0.6873]], "relaxed_in": "r²SCAN+rVV10", "starting_structure": "a calculated one from the Alexandria database"}, "ground_state": {"method": "r²SCAN+rVV10", "program": "our DFT code", "energy_above_hull_meV_per_atom": 5, "magnetic_order_without_4f_moments": "none"}, "notes_on_the_results": {"notes": ["In 10²¹ V/m², Vzz comes out as +5.23 (asymmetry 0.05) at Er. That isn't given as a value, since the 4f electrons are frozen as a round shell, which leaves out their own gradient."]}, "run_times": {"this_property": ["Our DFT code, r²SCAN+rVV10 single point with electric field gradients (12 atoms, 180 k-points): 17 s on 16 vCPUs (Intel Xeon)."]}}